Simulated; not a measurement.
{"formula": "In3AlAs4", "space_group": "P-43m", "property": "a dopant's or impurity's charge states, levels and formation energy", "of": {"defect": "interstitial P"}, "series": ["Guests between the atoms in In3AlAs4 (P-43m)", "P between the atoms in different crystals"], "results": {"r²SCAN+rVV10": {"method": {"name": "r²SCAN+rVV10 supercell at one k-point, searched from several starting structures in PBEsol, with more supplied afterwards, corrected for its size, and set against HSE06's band edges, with the energies of the states that are stable or nearly so from a larger supercell of 96 atoms at four k-points", "program": "VASP 6.6.1 for the supercells and the alignment of the band edges, and our DFT code for the host's permittivities, gap in HSE06 and competing phases, with our own scripts for the search, the relaxations and the size correction", "known_error": "As it's run here, against 10 measured levels of interstitials (all in Si or Ge), this method was 0.08 eV off on average, or 7% of the gap (18% at worst), where guessing mid-gap is 27% off. Any that it didn't find in the gap (2) count as at its edge. That passed our mark. The tests of the method as it's run here weren't blind: the calculation, and our rules for which values count, were refined after results on those cases had been seen, though nothing was fitted to them. Formation energies were checked only for 8 interstitial 3d metals in Si, and were 0.43 eV (16%) from measured ones on average, and mostly too low.", "formation_energies": "They are VASP's, all lowered by 0.04 eV, which is our DFT code's difference from it on single points at a charge of +1, each with its own elements. That is because VASP's PAW files here are lighter."}, "values": {"host_band_gap_in_HSE06_eV": 1.04, "stable_charges": [3, 1, 0], "further_charges_may_be_stable": true, "transition_levels": [{"charges": "+3/+1", "above_valence_band_eV": 0.0, "below_conduction_band_eV": 1.03}, {"charges": "+1/0", "above_valence_band_eV": 0.72, "below_conduction_band_eV": 0.32}], "formation_energy_with_fermi_level_at_valence_band_top_eV": {"+3": 2.23, "+2": 2.39, "+1": 2.23, "0": 2.95, "-1": 4.02}, "formation_energy_with_fermi_level_in_mid_gap_eV": 2.75, "growth_for_these_energies": {"favours_the_defect": "most", "chemical_potentials_from_elements_at_0_K_eV": {"P": -0.24}, "in_equilibrium_with": ["the phases into which the crystal would decompose, in its place", "elemental As", "solid AlAs from the Materials Project", "solid AlP from the Materials Project"]}, "unpaired_electrons": {"+3": 0, "+1": 0, "0": 1}, "capture_of_a_carrier": {"check_of_the_relaxation_energy": {"method": "r²SCAN+rVV10 in VASP, on its own structures, corrected for each cell's size", "in_the_first_supercell_at_one_k_point_eV": 0.65, "in_96_atoms_with_four_k_points_eV": 0.63}, "charge_before": 0, "captures": "hole", "zero_phonon_line_eV": 0.72, "relaxation_energy_eV": 0.65, "mean_phonon_energy_meV": null, "huang_rhys_factor": null, "classical_barrier_to_nonradiative_capture_eV": null, "emission_peak_if_radiative_eV": null, "emission_width_at_300_K_eV": null}}, "bader_charges": {"method": "Bader's partition of r²SCAN+rVV10's density in our DFT code, on VASP's structures and spins, in units of e. They are usually much smaller than formal charges.", "by_the_cell's_charge": {"+3": {"guest": -1.11, "nearest_neighbours": [{"element": "In", "count": 3, "mean_charge": 0.88, "in_the_perfect_crystal": 0.84}, {"element": "Al", "count": 1, "mean_charge": 2.09, "in_the_perfect_crystal": 2.08}, {"element": "As", "count": 1, "mean_charge": 0.23, "in_the_perfect_crystal": -1.15}]}, "+1": {"guest": -0.46, "nearest_neighbours": [{"element": "In", "count": 1, "mean_charge": 0.79, "in_the_perfect_crystal": 0.84}, {"element": "As", "count": 2, "mean_charge": -0.82, "in_the_perfect_crystal": -1.15}]}, "0": {"guest": -0.98, "nearest_neighbours": [{"element": "In", "count": 1, "mean_charge": 0.89, "in_the_perfect_crystal": 0.84}, {"element": "Al", "count": 1, "mean_charge": 2.09, "in_the_perfect_crystal": 2.08}, {"element": "As", "count": 1, "mean_charge": -0.51, "in_the_perfect_crystal": -1.15}]}}}, "second_code": {"method": "Our DFT code repeated the stable states in r²SCAN+rVV10 as single points on VASP's structures and spins, with its own PAW files and its own energies of the elements. It then searched each for a lower electronic state, with the spin free and the atoms held. The structures, the band edges, any change in a larger supercell and any hydrogen-like estimate are taken from the first calculation, so those aren't checked.", "levels_above_valence_band": {"(+3/+1)": {"VASP_eV": 0.0, "dft_eV": 0.01, "difference_as_percent_of_the_gap": 0.7}, "(+1/0)": {"VASP_eV": 0.72, "dft_eV": 0.73, "difference_as_percent_of_the_gap": 1.4}}, "formation_energy_from_the_elements_in_mid_gap": {"VASP_eV": 2.54, "dft_eV": 2.5, "difference_as_percent": -1.5}, "search_by_charge": {"+3": "It found no state more than 0.05 eV lower.", "+1": "It found no state more than 0.05 eV lower.", "0": "It found no state more than 0.05 eV lower."}}, "g0w0": {"method": "Our DFT code ran G₀W₀ from r²SCAN, without spin–orbit coupling, on the host's own cell, with a k-mesh of 3×3×3, and on the defect's closed shells, with the supercell's 48 sites and one k-point. A closed shell's quasiparticle gives the level with the atoms held, and our own code corrects that for the cell's size, taking its charge as a point. VASP's energy of the relaxation that follows is added where an electron leaves, and subtracted where one arrives. A level that takes several electrons at once is the mean of its steps. These levels weren't converged in the cell's size or checked against measurements, and a d or f level can depend strongly on the functional from which G₀W₀ starts.", "host's_gap_eV": 1.07, "levels": {"(+3/+1)": {"r²SCAN+rVV10's_level_as_percent_of_HSE06's_gap": 0, "G₀W₀'s_level_above_its_valence_band_eV": 0.0, "as_percent_of_its_gap": 0, "steps": [{"from_charge": 3, "to_charge": 2, "G₀W₀'s_level_with_the_atoms_held_eV": 0.85, "r²SCAN+rVV10's_relaxation_energy_eV": 0.54, "doubt": "Relaxed from its copy nearest the initial structure, the final state lies 0.05 eV higher in this supercell, so the relaxation energy is unsure by at least that difference. The guest has a host atom's site at a charge of +3 but not at +2, so this relaxation energy includes that rearrangement.", "change_in_a_larger_supercell_eV": -0.08}, {"from_charge": 1, "to_charge": 2, "G₀W₀'s_level_with_the_atoms_held_eV": -0.43, "r²SCAN+rVV10's_relaxation_energy_eV": 0.13, "change_in_a_larger_supercell_eV": 0.06}]}, "(+1/0)": {"r²SCAN+rVV10's_level_as_percent_of_HSE06's_gap": 69, "G₀W₀'s_level_above_its_valence_band_eV": 0.87, "as_percent_of_its_gap": 81, "steps": [{"from_charge": 1, "to_charge": 0, "G₀W₀'s_level_with_the_atoms_held_eV": 1.82, "r²SCAN+rVV10's_relaxation_energy_eV": 0.9, "doubt": "Relaxed from its copy nearest the initial structure, the final state lies 0.06 eV higher in this supercell, so the relaxation energy is unsure by at least that difference.", "change_in_a_larger_supercell_eV": -0.04}]}}}}, "HSE06": {"method": {"name": "HSE06 supercell at one k-point, with the atoms relaxed from where r²SCAN+rVV10 left them after a search in PBEsol, and from the structures that were supplied afterwards, and corrected for its size, with r²SCAN+rVV10's changes of energy in a larger supercell of 96 atoms at four k-points", "program": "Our DFT code, after the semilocal runs in VASP 6.6.1, with our own scripts for the search, the relaxations and the size correction", "known_error": "As it's run here, against 9 measured levels of interstitials (all in Si or Ge), this method was 0.13 eV off on average, or 12% of the gap (28% at worst), where guessing mid-gap is 26% off. Any that it didn't find in the gap (2) count as at its edge. That missed our pass mark, since it lacked over a fifth of the levels. It gave no value for 1 more. The tests of the method as it's run here weren't blind: the calculation, and our rules for which values count, were refined after results on those cases had been seen, though nothing was fitted to them."}, "values": {"host_band_gap_eV": 1.04, "stable_charges": [3, 1, 0], "further_charges_may_be_stable": true, "transition_levels": [{"charges": "+3/+1", "above_valence_band_eV": 0.02, "below_conduction_band_eV": 1.01}, {"charges": "+1/0", "above_valence_band_eV": 0.84, "below_conduction_band_eV": 0.2}]}}, "DD-RSH-CAM": {"method": {"name": "DD-RSH-CAM supercell at one k-point, with the atoms relaxed from where r²SCAN+rVV10 left them after a search in PBEsol, and from the structures that were supplied afterwards, and corrected for its size, with r²SCAN+rVV10's changes of energy in a larger supercell of 96 atoms at four k-points", "program": "Our DFT code, after the semilocal runs in VASP 6.6.1, with our own scripts for the search, the relaxations and the size correction", "known_error": "As it's run here, against 9 measured levels of interstitials (all in Si or Ge), this method was 0.23 eV off on average, or 20% of the gap (54% at worst), and mostly too high, where guessing mid-gap is 26% off. Any that it didn't find in the gap (2) count as at its edge. That missed our pass mark, since it lacked over a fifth of the levels. It gave no value for 1 more. The tests of the method as it's run here weren't blind: the calculation, and our rules for which values count, were refined after results on those cases had been seen, though nothing was fitted to them."}, "values": {"host_band_gap_eV": 1.15, "stable_charges": [3, 1, 0, -1], "further_charges_may_be_stable": true, "transition_levels": [{"charges": "+3/+1", "above_valence_band_eV": 0.09, "below_conduction_band_eV": 1.06}, {"charges": "+1/0", "above_valence_band_eV": 0.87, "below_conduction_band_eV": 0.28}, {"charges": "0/-1", "above_valence_band_eV": 1.11, "below_conduction_band_eV": 0.05}]}}}, "agreement": "The functionals r²SCAN+rVV10, HSE06 and DD-RSH-CAM agree that this defect can turn positive (a donor level), but not on whether it can also turn negative (an acceptor level): in r²SCAN+rVV10 and HSE06 it is stable at a charge of +3, +1 and 0; in DD-RSH-CAM at +3, +1, 0 and −1. A level counts here however deep it is, and needn't dope the crystal. Further charges may be stable in each. Of the levels that can be compared, (+1/0) differs most: r²SCAN+rVV10, HSE06 and DD-RSH-CAM put it 69%, 81% and 76% of the way up their gaps, and differ by 12% of the gap. These results aren't independent: they share the structures that were supplied, the hybrids otherwise start from r²SCAN+rVV10's structures and spins, or from each other's, and try no other charge, and r²SCAN+rVV10 takes HSE06's band edges.", "formation_energy_from_the_elements_in_mid_gap": {"about": "The guest comes from its element at 0 K, and any atom that it replaces returns to its own, so no compound limits their chemical potentials. The Fermi level is in the middle of HSE06's gap, and each method has its own lowest charge there. The elements have r²SCAN's structures and magnetic orders in each method, but for weak moments and moves worth under 0.05 eV, and any change that r²SCAN found in a larger supercell is added in each. Unless it's noted otherwise, the r²SCAN and rev-vdW-DF2 values are VASP's, shifted by our DFT code's difference from it on single points in r²SCAN. The HSE06 value comes from the same code and supercells as its levels, with no dispersion forces. The rev-vdW-DF2 value comes from single points in VASP on r²SCAN's structures and spins, at each charge within 0.5 eV of the lowest in r²SCAN. HSE06's and rev-vdW-DF2's formation energies haven't been checked against measurements.", "r²SCAN+rVV10": {"program": "VASP, shifted towards our DFT code", "charge": 1, "energy_eV": 2.5}, "HSE06": {"program": "our DFT code", "charge": 1, "energy_eV": 2.54, "by_charge_with_fermi_level_at_valence_band_top_eV": {"+3": 1.98, "+1": 2.03, "0": 2.86}}, "rev-vdW-DF2": {"program": "VASP, shifted towards our DFT code", "charge": 1, "energy_eV": 2.36}, "agreement": {"on_the_sign": "they agree", "spread_eV": 0.18, "spread_as_percent_of_the_mean_size": 7}}, "explaining_quantities": {"about": "These are for the first supercell, and the charges that came out stable, except those whose energy is only an estimate. Each functional relaxes from the last one's structure, and stops once it's predicted to gain under 8 meV more (16 in r²SCAN, after its first step), so distances may be a few hundredths of an Å off its own minimum, or still the last one's. One k-point can split bonds that should be equal, by as much as 6% for a soft centre in a narrow gap, and so a splitting of that size doesn't show a real distortion. A guest's move off its site may be false too. Orbitals are Kohn–Sham ones at the supercell's one k-point, which misses the band edges, and count from that functional's own valence-band top with no correction for the cell's charge, so they aren't transition levels. The nearest atoms needn't all be bonded.", "host_band_edges_on_r²SCAN+rVV10's_structure_with_the_mean_potentials_aligned": {"r²SCAN+rVV10": {"valence_band_top_eV": 0.0, "conduction_band_bottom_eV": 0.74}, "HSE06": {"valence_band_top_eV": -0.17, "conduction_band_bottom_eV": 0.87}}, "host_static_permittivity_in_r²SCAN_principal_values": [13.6, 13.6, 13.6], "r²SCAN+rVV10": {"moments_and_shares": "within VASP's atomic spheres", "by_charge": {"+3": {"no_atom_moved_in_this_functional": true, "nearest_atoms_Å": {"Al": [2.46], "As": [2.48], "In": [2.69, 2.69, 2.73]}, "largest_move_of_a_host_atom_Å": 2.52, "the_cell's_moment_μB": 0, "highest_filled_orbital": {"eV": -0.54, "percent_on_the_guest": 1}, "lowest_empty_orbital": {"eV": 1.04, "percent_on_the_guest": 1}}, "+1": {"nearest_atoms_Å": {"As": [2.34, 2.34], "In": [2.45], "Al": [3.11]}, "largest_move_of_a_host_atom_Å": 1.02, "the_cell's_moment_μB": 0, "highest_filled_orbital": {"eV": -0.18, "percent_on_the_guest": 17}, "lowest_empty_orbital": {"eV": 1.56, "percent_on_the_guest": 10}}, "0": {"nearest_atoms_Å": {"As": [2.3], "Al": [2.31], "In": [2.78, 2.87]}, "largest_move_of_a_host_atom_Å": 1.32, "the_cell's_moment_μB": 1, "moment_on_the_guest_μB": 0.2, "highest_filled_orbital": {"eV": 0.14, "percent_on_the_guest": 27}, "lowest_empty_orbital": {"eV": 0.87, "percent_on_the_guest": 32}}}}, "HSE06": {"moments_and_shares": "Hirshfeld's and Voronoi's, in our DFT code", "by_charge": {"+3": {"nearest_atoms_Å": {"Al": [2.46], "As": [2.48], "In": [2.69, 2.69, 2.74]}, "largest_move_of_a_host_atom_Å": 2.53, "the_cell's_moment_μB": 0, "highest_filled_orbital": {"eV": -0.56, "percent_on_the_guest": 4}, "lowest_empty_orbital": {"eV": 1.42, "percent_on_the_guest": 3}}, "+1": {"nearest_atoms_Å": {"As": [2.33, 2.34], "In": [2.45], "Al": [3.13]}, "largest_move_of_a_host_atom_Å": 1.03, "the_cell's_moment_μB": 0, "highest_filled_orbital": {"eV": -0.21, "percent_on_the_guest": 17}, "lowest_empty_orbital": {"eV": 1.97, "percent_on_the_guest": 11}}, "0": {"nearest_atoms_Å": {"As": [2.28], "Al": [2.3], "In": [2.79, 2.89]}, "largest_move_of_a_host_atom_Å": 1.29, "the_cell's_moment_μB": 1, "moment_on_the_guest_μB": 0.38, "highest_filled_orbital": {"eV": 0.13, "percent_on_the_guest": 28}, "lowest_empty_orbital": {"eV": 1.27, "percent_on_the_guest": 32}}}}, "DD-RSH-CAM": {"moments_and_shares": "Hirshfeld's and Voronoi's, in our DFT code", "by_charge": {"+3": {"nearest_atoms_Å": {"Al": [2.46], "As": [2.47], "In": [2.69, 2.69, 2.73]}, "largest_move_of_a_host_atom_Å": 2.53, "the_cell's_moment_μB": 0, "highest_filled_orbital": {"eV": -0.55, "percent_on_the_guest": 4}, "lowest_empty_orbital": {"eV": 1.49, "percent_on_the_guest": 3}}, "+1": {"nearest_atoms_Å": {"As": [2.33, 2.34], "In": [2.45], "Al": [3.12]}, "largest_move_of_a_host_atom_Å": 1.03, "the_cell's_moment_μB": 0, "highest_filled_orbital": {"eV": -0.19, "percent_on_the_guest": 17}, "lowest_empty_orbital": {"eV": 2.03, "percent_on_the_guest": 10}}, "0": {"nearest_atoms_Å": {"As": [2.28], "Al": [2.3], "In": [2.79, 2.88]}, "largest_move_of_a_host_atom_Å": 1.29, "the_cell's_moment_μB": 1, "moment_on_the_guest_μB": 0.38, "highest_filled_orbital": {"eV": 0.14, "percent_on_the_guest": 28}, "lowest_empty_orbital": {"eV": 1.3, "percent_on_the_guest": 32}}, "-1": {"nearest_atoms_Å": {"Al": [2.26], "As": [2.4], "In": [2.65, 2.79]}, "largest_move_of_a_host_atom_Å": 1.39, "the_cell's_moment_μB": 0, "highest_filled_orbital": {"eV": 0.6, "percent_on_the_guest": 28}, "lowest_empty_orbital": {"eV": 2.42, "percent_on_the_guest": 1}}}}}, "structure": {"host": {"relaxed_in": "r²SCAN+rVV10", "relaxed_by": "our DFT code", "cell": {"a": 5.973}, "sites": [["In", "3c", 0, 0.5, 0.5], ["Al", "1a", 0, 0, 0], ["As", "4e", 0.2392, 0.2392, 0.2392]], "starting_structure": "an ordered model of a disordered alloy, made by putting other elements into a structure from the Materials Project or the Crystallography Open Database and relaxing it with the learned potential PET-OMat"}, "defect_in_r²SCAN+rVV10": {"supercell_vectors_Å": [[-5.973, -5.973, 5.973], [-5.973, 5.973, 5.973], [-5.973, 0.0, -11.945]], "the_16_nearest_atoms_from_the_guest_by_charge_Å": {"+3": [["Al", -1.36, -1.54, -1.36], ["As", -1.39, 1.51, -1.4], ["In", 1.76, 1.5, -1.38], ["In", -1.37, 1.52, 1.75], ["In", 1.62, -1.47, 1.62], ["As", -2.84, -0.06, -2.83], ["As", 0.03, -2.92, -2.82], ["As", -2.81, -2.93, 0.04], ["As", -2.83, 3.09, 0.04], ["As", 0.05, 3.1, -2.83], ["As", 3.13, -2.85, 0.02], ["As", 0.02, -2.85, 3.13], ["As", -2.86, -0.05, 3.19], ["As", 3.2, -0.07, -2.87], ["As", 3.17, 3.1, 0.08], ["As", 3.14, 0.0, 3.13]], "+1": [["As", -0.89, 0.53, -2.1], ["As", 2.15, 0.57, 0.74], ["In", 0.53, -2.32, -0.61], ["Al", -2.42, 1.85, -0.66], ["In", 0.65, 1.89, 2.48], ["In", -2.2, -1.18, 2.18], ["As", -0.96, 3.19, 0.83], ["As", -1.19, -3.31, 1.0], ["As", -3.76, 0.25, 0.66], ["As", -0.81, 0.24, 3.89], ["Al", 3.64, 1.87, -0.74], ["In", 0.76, 1.83, -3.7], ["In", 3.49, -1.28, 2.2], ["In", -2.29, -1.31, -3.53], ["As", 2.33, -3.04, -2.23], ["As", 2.26, 3.29, -2.17]], "0": [["As", 1.59, 0.12, 1.65], ["Al", -0.78, -2.02, -0.79], ["In", 2.37, 1.25, -0.73], ["In", -0.72, 1.28, 2.47], ["As", -2.2, -0.55, -2.2], ["As", -2.12, 2.71, 0.8], ["As", 0.76, 2.75, -2.14], ["In", -3.58, 1.08, -0.67], ["In", -0.7, 1.1, -3.59], ["As", -2.11, -3.37, 0.79], ["As", 0.79, -3.38, -2.09], ["In", 2.47, -2.11, 2.54], ["Al", -0.65, 4.11, -0.63], ["As", 3.85, -0.46, -2.01], ["As", -2.08, -0.46, 3.85], ["In", 2.31, -1.86, -3.6]]}}}, "notes": {"on all the methods": ["Charges from +3 to −3 were calculated, in a supercell of 48 atoms whose images lie 10.3 Å apart. There, at one mean-value k-point, away from Γ, VASP relaxed 123 defect structures with PBEsol, and then, with r²SCAN+rVV10, the best at each charge that the defect held. A relaxation stops, often at its first step in the second functional, once it is predicted to gain under 4 meV more in the first or 8 meV in the second (16 after its first step), and that gain is counted. One that runs out of steps may have up to 50 meV left. The size correction (after Kumagai and Oba) uses a static permittivity of 13.6. Of the structures in PBEsol, 60 began from random places, at charges of +3, +2, +1, 0 and −1. Where PBEsol left other forms near the best there, the lowest few were relaxed in r²SCAN+rVV10 too. Last, 13 in PBEsol began from the best structure of a nearby charge. That stage found no clearly lower state that is counted. Since the first supercell's size can decide between close structures, five more of them, at charges of +1, 0 and −1, were relaxed in r²SCAN+rVV10 in a larger one too. No clearly lower state came of that. After all that, one more structure was supplied, since other runs of ours suggested a lower state or a further stable charge. At +3 there was one that we had reached by relaxations, at this charge or others, from a starting structure with the guest in a host atom's place and that atom beside it. That one was relaxed in r²SCAN+rVV10 in the first supercell and, if it was sound there, in the larger one, which decides. That lowered r²SCAN+rVV10's own state by 0.18 eV at +3. Each form that we had reached so was also tried in PBEsol at any nearby charge where it seemed promising, and only the best were supplied.", "But for what was supplied, only its likeliest places and some random ones were calculated, so a lower one may have been missed.", "A guest that takes a host atom's site, and leaves that atom between the others, can count as this defect too, but the search often misses such forms. The values aren't compared with those of the two as separate defects, which may cost less.", "At a charge of +3 it has in effect taken one As's site in the first supercell, so the atom without a site is the host's.", "Only the nearest neighbours are listed, so longer bonds may be left out.", "Every value leaves out spin–orbit coupling, which in r²SCAN+rVV10 narrows the host's gap by 0.10 eV (14%).", "The host was relaxed with its symmetry kept. On a coarser k-mesh that both codes took, VASP's gap with the supercell's PAW files differs from our DFT code's in HSE06 by −0.013 eV (−1.3%), and in DD-RSH-CAM by −0.074 eV (−6.4%). The conduction-band bottom is set by our DFT code's gap, so depths below it from VASP's cells would change by as much against VASP's own.", "DD-RSH-CAM's share of exact exchange comes from the electronic permittivity in r²SCAN, and wasn't made self-consistent. Fitted to the screening in the random-phase approximation on r²SCAN's bands, its inverse range is 1.17 Å⁻¹.", "The search can still miss a lower structure. In 91 settled defects of a random sample, twelve further random starting structures at each charge that they held lowered the least energy at some Fermi level by over 0.1 eV in 11, in r²SCAN's first supercell. The median of those falls was 0.4 eV (17% of the gap), and the largest 1.9 eV. Counting unstable charges too, 27 of 424 states fell by over 0.1 eV. This record's values include no such further random structures.", "To scale any error here, 0.1 eV is 9.6% of this crystal's gap in HSE06. The tests and other runs of ours that the methods' notes cite mostly used earlier builds of the programs."], "on r²SCAN+rVV10": ["Aligned by the mean electrostatic potential, HSE06's valence-band top lies 0.17 eV below r²SCAN+rVV10's, and its conduction-band bottom 0.13 eV above r²SCAN+rVV10's, whose gap is 0.74 eV with the supercell's settings. Unless it is said below, a deep level stays put while those edges move, so its depth changes by that edge's shift.", "With r²SCAN+rVV10, VASP also relaxed the states that are stable or nearly so in a larger supercell, of 96 atoms whose images lie 14.6 Å apart, and corrected them likewise. That changed their energies by +0.05 eV at +3, −0.03 eV at +2, +0.03 eV at +1, −0.01 eV at 0 and +0.03 eV at −1. In that cell they and the perfect crystal were last relaxed with four k-points in place of one, which by itself changed their energies by up to 0.16 eV. The results include those changes, while the structures and the relaxation that follows a capture are the first cell's. Any other charge takes the change of the nearest one that was repeated. Counting from the valence-band top, the first cell alone gave (+3/+1) at 0.01 eV; (+1/0) at 0.76 eV; (0/−1) at 1.03 eV.", "The level (+3/+1) takes more than one electron at once (negative U), and there the charge +2 lies 0.17 eV higher. No negative state was found to be stable in the gap (though the crossing (0/−1) lies only 0.03 eV inside the conduction band).", "At a charge of 0, with one unpaired electron and 69% of the atoms' spin on one P and one As, it has 1 As at 2.30 Å, 1 Al at 2.31 Å and 1 In at 2.78 Å, and one As atom has moved 1.3 Å away from it. At a charge of +1, it has 2 As at 2.34 Å and 1 In at 2.45 Å, and one In atom has moved 1.0 Å away from it. At a charge of +3, it has 1 Al at 2.46 Å, 1 As at 2.48 Å and 3 In at 2.69 to 2.73 Å, and one As atom has moved 2.5 Å away from it, and two As have formed a bond of 2.57 Å.", "These energies put the crystal 8 meV per atom above its competing phases of other formulas, which is within the functional's error, so it is taken as level with them, which narrows the chemical potentials' range or fixes them. From its element at 0 K, whatever else that would form, it costs 0.24 eV less.", "At a charge of 0 the defect can capture a hole from the valence-band top, which frees 0.72 eV. The atoms then rearrange, by 22.2 amu^½ Å in mass-weighted distance, and give 0.65 eV to phonons, so the emission peaks at 0.07 eV. Of that relaxation, 0.03 eV is the correction for the cell's size, mostly for the ions' polarisation beyond it. The motion and its forces are only those within the cell. An atom moves by 1.5 Å or more, even to the nearest copy of the final structure. Any error in HSE06's gap passes into these energies. So this capture's relaxation probably includes a step from one well to another, which one pair of parabolas doesn't describe, and no phonon energy, Huang–Rhys factor, barrier or width is given. By these energies so much of what the capture frees goes to phonons that it would hardly give light, so its peak is only for information. In our tests of an earlier version of this method in GaN, emission peaks were 0.15 to 0.9 eV too low, or 4 to 26% of its gap.", "That near the valence-band top, and at so high a charge, (+3/+1) may not lie in the gap at all, given the error of the correction for the cell's size. The study stops at a charge of +3, though the defect may have more electrons to lose. So a level may be missing, and the formation energy too high where the Fermi level is low.", "With the Fermi level at the valence-band top, the formation energy is 6.76 eV at a charge of −2 and 8.36 eV at −3. By these runs those charges are never stable, and in a larger cell the defect may not keep them.", "The level (+3/+1) lies inside r²SCAN's own valence band, and would leave the gap if it moved with that edge to HSE06's.", "The chemical potentials rest on energies at 0 K in r²SCAN+rVV10, by our DFT code, of the elements, the host and any competing phases, each relaxed within its symmetry and searched for lower magnetic states in small cells. Those phases were picked from lists of known and predicted crystals by earlier calculations and learned potentials' estimates, so one may have been missed. Unmeasured cells that seem to be only the host with a little of the guest weren't counted."], "on HSE06": ["Our DFT code then relaxed the perfect cell and eight of the defect's structures in HSE06, on the same lattice but without dispersion forces. The perfect cell's atoms hardly moved. The valence-band top and the gap of 1.04 eV are HSE06's by our DFT code for the crystal's own cell, whose atoms were relaxed likewise, but on a k-mesh and with its symmetry kept. That hardly changed the gap.", "At each structure's end our DFT code searched for a lower electronic state, with the net spin free. The atoms were held in that search, so it can miss a state that is lower only once they have moved. For the states that count it found none more than 0.03 eV lower.", "Last, this hybrid relaxed the defect straight from each supplied structure. At +3 that gave the state that counts, whose gain on relaxing is from there.", "With r²SCAN+rVV10, VASP also relaxed the states that are stable or nearly so in a larger supercell, of 96 atoms whose images lie 14.6 Å apart, and corrected them likewise. That changed their energies by +0.05 eV at +3, −0.03 eV at +2, +0.03 eV at +1, −0.01 eV at 0 and +0.03 eV at −1. In that cell they and the perfect crystal were last relaxed with four k-points in place of one, which by itself changed their energies by up to 0.16 eV. HSE06 wasn't run in that cell, and its energies at those charges are given the same changes. Any other charge takes the change of the nearest one that was repeated.", "As the Fermi level rises through the gap, the defect's charge goes from +3 to +1, then 0. (+3/+1) lies 0.02 eV above the valence-band top and 1.01 eV below the conduction-band bottom. It takes more than one electron at once (negative U), and there the charge +2 lies 0.24 eV higher. (+1/0) lies 0.84 eV above the valence-band top and 0.20 eV below the conduction-band bottom. No negative state was found to be stable in the gap (though the crossing (0/−1) lies only 0.06 eV inside the conduction band).", "Counting from the valence-band top, the study from r²SCAN+rVV10's energies, in the same gap, has (+3/+1) at 0.00 eV; (+1/0) at 0.72 eV.", "At a charge of 0, with one unpaired electron and 61% of the atoms' spin on one P and one As, it has 1 As at 2.28 Å and 1 Al at 2.30 Å, and one As atom has moved 1.3 Å away from it. At a charge of +1, it has 2 As at 2.34 Å and 1 In at 2.45 Å, and one In atom has moved 1.0 Å away from it. At a charge of +3, it has 1 Al at 2.46 Å, 1 As at 2.48 Å and 3 In at 2.69 to 2.74 Å, and one As atom has moved 2.5 Å away from it, and two As have formed a bond of 2.56 Å.", "The defect's own relaxation in HSE06 gained 0.01 eV at +3, 0.01 eV at +2, 0.01 eV at +1, 0.02 eV at 0, 0.01 eV at −1, 0.09 eV at −2 and 0.01 eV at −3.", "The following capture's numbers are only for information, and aren't settled, since one of its two states isn't counted as stable. At a charge of +3 the defect can capture an electron from the conduction-band bottom, which frees 0.77 eV. The atoms then rearrange, by 26.6 amu^½ Å in mass-weighted distance, and give 0.50 eV to phonons, so the emission peaks at 0.27 eV. An atom moves by 1.5 Å or more, even to the nearest copy of the final structure. Any error in HSE06's gap passes into these energies. So this capture's relaxation may include a step from one well to another, which one pair of parabolas doesn't describe, and no phonon energy, Huang–Rhys factor, barrier or width is given. This capture is at the level (+3/+2), 0.27 eV above the valence-band top and 0.77 eV below the conduction-band bottom. That isn't among the levels above, since the state at a charge of +2 misses being stable by 0.24 eV where it comes nearest. In that state, with one unpaired electron and 49% of the atoms' spin on one P and two As, it has 2 As at 2.33 Å and 1 In at 2.54 Å, and one In atom has moved 1.0 Å away from it. The guest has a host atom's site at a charge of +3 but not at +2, so the zero-phonon line and any relaxation energy include that rearrangement, which a capture may not bring about.", "That near the valence-band top, and at so high a charge, (+3/+1) may not lie in the gap at all, given the error of the correction for the cell's size. The study stops at a charge of +3, though the defect may have more electrons to lose. So a level may be missing where the Fermi level is low."], "on DD-RSH-CAM": ["Our DFT code then relaxed the perfect cell and eight of the defect's structures in DD-RSH-CAM, on the same lattice but without dispersion forces. The perfect cell's atoms hardly moved. The valence-band top and the gap of 1.15 eV are DD-RSH-CAM's by our DFT code for the crystal's own cell, whose atoms were relaxed likewise, but on a k-mesh and with its symmetry kept. That hardly changed the gap. DD-RSH-CAM's share of exact exchange falls from 100% at short range to 9% at long range, which is the inverse of the crystal's electronic permittivity, and is half way between at 0.4 Å.", "At each structure's end our DFT code searched for a lower electronic state, with the net spin free. The atoms were held in that search, so it can miss a state that is lower only once they have moved. For the states that count it found none more than 0.03 eV lower.", "Last, this hybrid relaxed the defect straight from each supplied structure. At +3 that gave the state that counts, whose gain on relaxing is from there.", "With r²SCAN+rVV10, VASP also relaxed the states that are stable or nearly so in a larger supercell, of 96 atoms whose images lie 14.6 Å apart, and corrected them likewise. That changed their energies by +0.05 eV at +3, −0.03 eV at +2, +0.03 eV at +1, −0.01 eV at 0 and +0.03 eV at −1. In that cell they and the perfect crystal were last relaxed with four k-points in place of one, which by itself changed their energies by up to 0.16 eV. DD-RSH-CAM wasn't run in that cell, and its energies at those charges are given the same changes. Any other charge takes the change of the nearest one that was repeated.", "As the Fermi level rises through the gap, the defect's charge goes from +3 to +1, then 0, then −1. (+3/+1) lies 0.09 eV above the valence-band top and 1.06 eV below the conduction-band bottom. It takes more than one electron at once (negative U), and there the charge +2 lies 0.24 eV higher. (+1/0) lies 0.87 eV above the valence-band top and 0.28 eV below the conduction-band bottom. (0/−1) lies 1.11 eV above the valence-band top and 0.05 eV below the conduction-band bottom.", "Counting from the valence-band top, the study from r²SCAN+rVV10's energies, in HSE06's gap of 1.0 eV, has (+3/+1) at 0.00 eV; (+1/0) at 0.72 eV. That puts (+3/+1) 1.03 eV and (+1/0) 0.32 eV below HSE06's conduction-band bottom.", "At a charge of −1, it has 1 Al at 2.26 Å, 1 As at 2.40 Å and 2 In at 2.65 to 2.79 Å, and one As atom has moved 1.4 Å away from it. At a charge of 0, with one unpaired electron and 60% of the atoms' spin on one P and one As, it has 1 As at 2.28 Å and 1 Al at 2.30 Å, and one As atom has moved 1.3 Å away from it. At a charge of +1, it has 2 As at 2.33 Å and 1 In at 2.45 Å, and one In atom has moved 1.0 Å away from it. At a charge of +3, it has 1 Al at 2.46 Å, 1 As at 2.47 Å and 3 In at 2.69 to 2.73 Å, and one As atom has moved 2.5 Å away from it, and two As have formed a bond of 2.56 Å.", "The defect's own relaxation in DD-RSH-CAM gained 0.01 eV at +3, 0.01 eV at +2, 0.01 eV at +1, 0.01 eV at 0, 0.01 eV at −1, 0.02 eV at −2 and 0.00 eV at −3.", "The following capture's numbers are only for information, and aren't settled, since one of its two states isn't counted as stable. At a charge of +3 the defect can capture an electron from the conduction-band bottom, which frees 0.82 eV. The atoms then rearrange, by 26.6 amu^½ Å in mass-weighted distance, and give 0.47 eV to phonons, so the emission peaks at 0.35 eV. An atom moves by 1.5 Å or more, even to the nearest copy of the final structure. Any error in DD-RSH-CAM's gap passes into these energies. So this capture's relaxation may include a step from one well to another, which one pair of parabolas doesn't describe, and no phonon energy, Huang–Rhys factor, barrier or width is given. This capture is at the level (+3/+2), 0.33 eV above the valence-band top and 0.82 eV below the conduction-band bottom. That isn't among the levels above, since the state at a charge of +2 misses being stable by 0.24 eV where it comes nearest. In that state, with one unpaired electron and 48% of the atoms' spin on one P and two As, it has 2 As at 2.33 Å and 1 In at 2.54 Å, and one In atom has moved 1.0 Å away from it. The guest has a host atom's site at a charge of +3 but not at +2, so the zero-phonon line and any relaxation energy include that rearrangement, which a capture may not bring about.", "That near the valence-band top, and at so high a charge, (+3/+1) may not lie in the gap at all, given the error of the correction for the cell's size. The study stops at a charge of +3, though the defect may have more electrons to lose. So a level may be missing where the Fermi level is low.", "The level (0/−1) lies so near the conduction-band bottom that the charge −1 may not be stable."]}, "run_times": ["HSE06 single point, with a search for lower states, in our DFT code (48 atoms): 138 s on 8 vCPUs (AMD EPYC).", "HSE06 relaxation, with a search for lower states, in our DFT code, 8 runs (48 to 49 atoms): 60 to 1,292 s each on 8 vCPUs (AMD EPYC, Intel Xeon).", "HSE06 band edges of the host in our DFT code (8 atoms): 7 s on 16 vCPUs (AMD EPYC).", "HSE06 relaxation of the host's own cell in our DFT code (8 atoms): 22 s on 8 vCPUs (Intel Xeon).", "HSE06 band edges of the host in our DFT code (8 atoms): 18 s on 8 vCPUs (AMD EPYC).", "DD-RSH-CAM single point, with a search for lower states, in our DFT code (48 atoms): 179 s on 8 vCPUs (AMD EPYC).", "DD-RSH-CAM relaxation, with a search for lower states, in our DFT code, 8 runs (48 to 49 atoms): 82 to 3,850 s each on 8 vCPUs (AMD EPYC, Intel Xeon).", "DD-RSH-CAM band edges of the host in our DFT code (8 atoms): 8 s on 16 vCPUs (AMD EPYC).", "DD-RSH-CAM relaxation of the host's own cell in our DFT code (8 atoms): 57 s on 8 vCPUs (Intel Xeon).", "DD-RSH-CAM band edges of the host in our DFT code (8 atoms): 63 s on 8 vCPUs (Intel Xeon).", "HSE06 relaxation, with a search for lower states, in our DFT code, 2 runs (49 atoms): 13 to 19 s each on one H100.", "HSE06 single point, with a search for lower states, in our DFT code (49 atoms): 16 s on one H100.", "DD-RSH-CAM relaxation, with a search for lower states, in our DFT code, 2 runs (49 atoms): 19 to 24 s each on one H100.", "DD-RSH-CAM single point, with a search for lower states, in our DFT code (49 atoms): 22 s on one H100.", "HSE06 single point of a reference in our DFT code (4 atoms): 9 s on 8 vCPUs (AMD EPYC).", "r²SCAN+rVV10 single point, with a search for lower states, in our DFT code, 4 runs (48 to 49 atoms): 31 to 180 s each on 8 vCPUs (AMD EPYC, Intel Xeon).", "r²SCAN+rVV10 single point of a reference in our DFT code (4 atoms): 6 s on 8 vCPUs (Intel Xeon).", "G₀W₀ of the host in our DFT code (8 atoms): 101 s on 16 vCPUs (Intel Xeon).", "G₀W₀ of a doped supercell in our DFT code, 2 runs (49 atoms): 201 to 807 s each on 16 vCPUs (AMD EPYC, AMD EPYC 9755)."]}